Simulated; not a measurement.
{"formula": "BiScV2O8", "space_group": "P-3m1", "property": "surface energy and band edges", "of": {"face": "(1 0 -1 3)", "terminations": ["O, with BiVO2 (out of BiV2O4) at 1.56 Å, O at 1.96 Å, ScO2 at 2.55 Å and BiV2O4 at 3.54 Å beneath it as cut", "O, with VO2 (out of BiV2O4) at 1.56 Å, O at 1.96 Å, ScO2 at 2.55 Å and BiV2O4 at 3.54 Å beneath it as cut"]}, "method": {"name": "r²SCAN on a slab", "program": "dft"}, "notes": ["The cut isn't flat, but goes round some atoms.", "The cut breaks 7.8 Bi–O (2.42 Å) and 2.2 Sc–O (2.10 Å) bonds per nm², for the two new faces together.", "The slab's two sides differ, so its energy and stress are their means, and any pair of numbers is in the order of the terminations.", "The slab is bare and stoichiometric. A learned potential (PET-OMat) chose its cut.", "The values leave out spin–orbit coupling.", "The remaining notes are on the crystal's structure and ground state.", "With spin–orbit coupling a gap in r²SCAN is usually too narrow, so it needn't be nearer the real one than the gap without."], "caution": "Some of these results are doubtful; see the notes after them.", "structure": {"cell": {"a": 5.624, "c": 6.443}, "sites": [["Bi", "1a", 0, 0, 0], ["Sc", "1b", 0, 0, 0.5], ["V", "2d", "1/3", "2/3", 0.2072], ["O", "2d", "1/3", "2/3", 0.9558], ["O", "6i", 0.1615, 0.8385, 0.2845]], "relaxed_in": "r²SCAN", "starting_structure": "a calculated one from the Alexandria database", "slab": {"atoms": 108, "thickness_A": 17.7, "surface_cell": {"a": 5.62, "b": 16.22, "gamma": 80.0}}}, "values": {"mean_surface_energy_J_per_m2": null, "ionisation_energy_eV": null, "electron_affinity_eV": null}, "ground_state": {"method": "r²SCAN", "program": "dft", "energy_above_hull_meV_per_atom": 84, "magnetic_order": "none"}, "notes_on_the_results": {"notes": ["As cut, the slab has an electric field inside, from a polar cut or from charge that passes between its sides, and it wasn't relaxed. Another termination of this face needn't have one. Such a field tilts a slab's levels, and makes its energy depend on its thickness. So its figures are unreliable, and none is given as a value.", "The remaining notes are on the crystal's structure and ground state.", "Without spin–orbit coupling, a wide gap in r²SCAN of an oxide of Bi is typically within about 10% of the measured edge of absorption."], "on_the_method": {"known_error": "None applies, since it gives no value."}}, "run_times": {"this_property": ["The learned potential PET-OMat, first guess at the structure, which DFT may not use (12 atoms): 14 s on 4 vCPUs (AMD EPYC).", "The learned potential PET-OMat, screening and relaxations of candidate slabs, 5 runs (at most 128 atoms): from 3.0 min (1 face) to 18 min (12 faces) on 16 vCPUs, summing to 35 min.", "r²SCAN relaxation in a fixed cell, 6 runs (cell with vacuum): from 29 s (48 atoms, 6 k-points, 8 steps) to 3.6 min (96 atoms, 4 k-points, 12 steps) on 16 vCPUs, summing to 8.0 min.", "r²SCAN single point, 12 runs: from 27 s (72 atoms, 12 k-points, cell with vacuum) to 22 min (108 atoms, 40 k-points, cell with vacuum) on 16 vCPUs (Intel Xeon), summing to 47 min.", "r²SCAN single point, 6 runs: from 11 s (12 atoms, 108 k-points) to 47 s (48 atoms, 4 k-points, cell with vacuum) on 4 vCPUs (Intel Xeon), summing to 2.5 min.", "r²SCAN single point with band energies, 3 runs (bands at 17 k-points, cell with vacuum): from 84 s (72 atoms, 12 k-points) to 3.6 min (144 atoms, 6 k-points) on 16 vCPUs (Intel Xeon), summing to 7.0 min.", "r²SCAN single point with band energies, 2 runs (12 atoms, bands at 1 k-point): 8 s (36 k-points) and 9 s (4×4×4 k-mesh) on 4 vCPUs (Intel Xeon).", "HSE06 single point with band energies (12 atoms, 36 k-points, bands at 3 k-points): 19 s on 16 vCPUs (Intel Xeon).", "HSE06 single point (48 atoms, 4 k-points, cell with vacuum): 1.9 min on 16 vCPUs (Intel Xeon).", "Together these used 27 vCPU-hours.", "These runs were for 5 cuts of its faces together."]}}